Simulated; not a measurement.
{"formula": "Rb4P2Se6·4H2O", "space_group": "Pnnm", "property": "relaxed structure and formation energy", "method": {"name": "r²SCAN", "program": "dft", "known_error": "On compounds other than oxides and halides in our tests, it missed measured formation enthalpies by 0.06 eV per atom and volumes by 1.6% on average. Its competing phases and elements may have used any of our builds. Put on one zero, their energies agreed within 0.13 meV per atom in nine of ten, but about one magnetic run in fifty ended in another state."}, "notes": ["The hull is built from a list of measured and predicted phases of these elements, in the same method. Most of those were relaxed by a learned potential and then loosely by DFT, which in a few left the potential's cell as it was.", "The formation energy leaves out zero-point energy, which matters with so much hydrogen.", "A label such as Rb1 counts that element's sites, in the structure's order.", "Our list of phases has no other structure of this formula, so none was compared.", "The gap in r²SCAN is typically 20 to 30% too narrow, by our tests."], "structure": {"cell": {"a": 9.868, "b": 12.453, "c": 7.573}, "sites": [["Rb", "2a", 0, 0, 0], ["Rb", "2b", 0, 0, 0.5], ["Rb", "4g", 0.1111, 0.3318, 0], ["H", "8h", 0.0561, 0.7626, 0.3089], ["H", "8h", 0.1608, 0.8191, 0.1888], ["P", "4g", 0.3846, 0.9919, 0], ["O", "8h", 0.0752, 0.8308, 0.2515], ["Se", "4g", 0.3518, 0.8166, 0], ["Se", "8h", 0.1893, 0.5685, 0.2602]], "relaxed_in": "r²SCAN", "before_relaxation": {"source": "a calculated one from the Materials Project", "space_group": "Pnnm", "cell": {"a": 9.97, "b": 12.683, "c": 7.703}, "sites": [["Rb", "2a", 0, 0, 0], ["Rb", "2b", 0, 0, 0.5], ["Rb", "4g", 0.1037, 0.3422, 0], ["H", "8h", 0.0306, 0.7686, 0.3206], ["H", "8h", 0.1499, 0.8082, 0.203], ["P", "4g", 0.3844, 0.9918, 0], ["O", "8h", 0.0639, 0.8303, 0.255], ["Se", "4g", 0.3477, 0.8174, 0], ["Se", "8h", 0.1889, 0.5679, 0.2622]]}}, "values": {"formation_energy_eV_per_atom": -1.012, "energy_above_hull_meV_per_atom": 5, "cohesive_energy_eV_per_atom": 3.3, "band_gap_eV": 1.87, "gap_is_direct": true, "least_direct_gap_eV": 1.87, "density_g_per_cm3": 3.39, "volume_Å3_per_atom": 19.39, "magnetic_order": "none", "dimensions_of_bonding": 3, "is_polar": false, "nearest_neighbours_Å": {"H–O": 0.97, "P–Se": 2.18, "Rb–O": 2.92}, "neighbours": {"Rb1 and Rb2": "4 O at 2.92 to 2.94 Å and 4 Se at 3.66 to 3.74 Å [distorted RbO₄Se₄ cube; 2 more Se at 4.16 to 4.20 Å]", "Rb3": "4 O (2 at 3.33 and 2 at 3.62 Å) and 8 Se at 3.63 to 4.23 Å [1 more Se at 4.93 Å]", "H1": "1 O at 0.97 Å, facing 1 Se at 2.67 Å (O–H···Se 135°)", "H2": "1 O at 0.98 Å, facing 1 Se at 2.37 Å (O–H···Se 169°)", "P": "3 Se (2 at 2.18 and 1 at 2.21 Å) and 1 P at 2.29 Å", "O": "2 H at 0.97 and 0.98 Å (105° apart) and 4 Rb (2 at 2.92 to 2.94 and 2 at 3.33 to 3.62 Å, the nearest two 81° apart)", "Se1": "1 P at 2.21 Å and 2 Rb at 3.81 Å", "Se2": "1 P at 2.18 Å and 5 Rb (4 at 3.63 to 3.77 and 1 at 4.23 Å)"}, "shortest_distances_of_other_pairs_Å": {"Rb–Rb": 3.79, "Rb–P": 3.8}, "lowest_mixture_of_other_formulas": [{"formula": "H2O", "space_group": "Cmc2_1", "share_of_atoms": 0.5, "formation_energy_eV_per_atom": -1.045, "structure_is_from": "the Materials Project"}, {"formula": "Rb4P2Se6", "space_group": "P2_1/c", "share_of_atoms": 0.5, "formation_energy_eV_per_atom": -0.988, "structure_is_by_analogy": true}], "energy_above_that_mixture_meV_per_atom": 5}, "notes_on_the_results": {"notes": ["DFT reaches this structure both by itself and after a learned potential has taken the relaxation's first steps. No distortion of lower symmetry was looked for, except any that an order of spins or orbitals brings, so the crystal may be unstable against one.", "The formation energy is relative to bcc Rb, H₂ molecules, black P (measured enthalpies usually start from red P or else from white P, which lies higher), O₂ molecules and trigonal Se.", "The relaxed crystal is itself among the listed phases, one from the Materials Project, and the Materials Project or the COD lists a sample in its space group.", "No moments survive from a start with parallel spins.", "The band gap is direct, at Γ. The conduction bands are as low at a point near k = (0.17, 0, 0), to within 0.01 eV. Here k is in the reciprocal axes of the conventional cell."]}, "run_times": {"relaxation_and_ground_state": ["The learned potential PET-MAD, first guess at the structure, which DFT may not use (48 atoms): 17 s on 4 vCPUs (AMD EPYC).", "r²SCAN single point, 3 runs (48 atoms): from 9 s (12 k-points, spin-polarised) to 20 s (54 k-points) on 16 vCPUs (AMD EPYC), summing to 49 s.", "r²SCAN relaxation, 2 runs (48 atoms): 17 s (8 k-points, 8 steps) and 28 s (12 k-points, 7 steps) on 16 vCPUs (AMD EPYC).", "r²SCAN single point with band energies, 2 runs (48 atoms, 12 k-points): 12 s (bands at 4 k-points) and 55 s (bands at 47 k-points) on 16 vCPUs (AMD EPYC).", "Together these used 44 vCPU-minutes."]}}